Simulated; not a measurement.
{"formula": "BaAsS2", "space_group": "P2_1/c", "property": "lattice thermal conductivity", "of": {"temperature_K": 300}, "method": {"name": "harmonic phonons by finite displacements in r²SCAN+rVV10", "program": "Our DFT code for the forces and phonopy 4.13 for the interpolation, with our own scripts for the force constants and sums", "known_error": "In our tests of r²SCAN, 11 of 136 crystals with a measured structure had an imaginary mode, and in 7 crystals whose lowest mode was at 20i to 73i cm⁻¹, VASP's lay within 9 cm⁻¹ of it."}, "notes": ["Wavevectors q are in the reciprocal axes of the conventional cell.", "The remaining notes are on the crystal's structure and ground state.", "The gap in r²SCAN+rVV10 is typically 20 to 30% too narrow, by our tests."], "structure": {"cell": {"a": 5.675, "b": 8.088, "c": 9.677, "beta": 95.41}, "sites": [["Ba", "4e", 0.1176, 0.0357, 0.2684], ["As", "4e", 0.4768, 0.1534, 0.9713], ["S", "4e", 0.135, 0.724, 0.5059], ["S", "4e", 0.3893, 0.1255, 0.742]], "relaxed_in": "r²SCAN+rVV10", "starting_structure": "a calculated one from the Alexandria database"}, "values": {"conductivity_W_per_m_K": null}, "ground_state": {"method": "r²SCAN+rVV10", "program": "our DFT code", "energy_above_hull_meV_per_atom": 27, "magnetic_order": "none"}, "notes_on_the_results": {"notes": ["No conductivity was calculated, since the Boltzmann equation needs every phonon to be real.", "There are imaginary modes at 8 of the 8 wavevectors that were calculated. The lowest calculated mode is 28i cm⁻¹ at q = (1/2, 0, 1/2). It has 93% of its kinetic energy on As, and moves the atoms mostly along b. As moves furthest. So the crystal would distort at 0 K, unless zero-point motion prevents it. Heat can make such a structure stable, which harmonic phonons can't show."]}, "run_times": {"this_property": ["Our DFT code, r²SCAN+rVV10 single point, 109 runs: from 10 s (16 atoms, 64 k-points) to 39 s (32 atoms, 32 k-points) on 16 vCPUs, summing to 46 min.", "Our DFT code, r²SCAN DFPT permittivity and Born charges with their ground state (16 atoms, 40 k-points, further k-points of its own for the field's response): 86 s on 16 vCPUs (Intel Xeon).", "phonopy, phonon spectrum and thermal properties from given force constants (16 atoms): 3 s on 4 vCPUs (AMD EPYC).", "phonopy, phonon density of states from given force constants (16 atoms): 2 s on 4 vCPUs (AMD EPYC).", "Together these used 13 vCPU-hours."]}}